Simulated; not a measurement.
{"formula": "SiS2", "space_group": "Ibam", "property": "the cohesive energy", "method": {"name": "diffusion Monte Carlo on cohesion, starting from the crystal as relaxed in r²SCAN+rVV10", "program": "QMCPACK 4.4.0; Quantum ESPRESSO 7.5", "as_run": ["QMCPACK calculated the energy by diffusion Monte Carlo, with the nodes of LDA's orbitals, for the structure that r²SCAN+rVV10 relaxed, and moved no atom."], "by_quantity": ["cohesive energy: diffusion Monte Carlo"], "in_general": "Fixed-node diffusion Monte Carlo on LDA's orbitals with ccECP pseudopotentials, extrapolated from two supercells and two time steps, without vibrations or spin–orbit coupling. In our tests this set-up missed twelve simple crystals' measurements without zero-point energy (Goldzak et al., 2022) by 0.05 eV per atom on average and 0.12 at most. r²SCAN's average was 0.06. This set-up missed some compounds of Ti or later groups' metals by up to 0.8. Quantum ESPRESSO gives the crystal's orbitals and size corrections, and QMCPACK its energy. The free atoms are QMCPACK's on PySCF's orbitals, or PySCF's alone for H, Li, Be, Na and Mg. Our own scripts extrapolate the energies.", "caveats": ["The error is that of the walks' statistics and of the extrapolation from two supercells to an endless crystal, with an allowance for the fixed nodes and the pseudopotentials. That allowance, 0.06 eV per atom, mostly cancels between two forms of one formula. But a run scatters by about 0.02, or about its statistical error where that is larger, and such scatter doesn't cancel."]}, "notes": ["QMCPACK calculated the energy by diffusion Monte Carlo, with the nodes of LDA's orbitals, for the structure that r²SCAN+rVV10 relaxed, and moved no atom.", "The error is that of the walks' statistics and of the extrapolation from two supercells to an endless crystal, with an allowance for the fixed nodes and the pseudopotentials. That allowance, 0.06 eV per atom, mostly cancels between two forms of one formula. But a run scatters by about 0.02, or about its statistical error where that is larger, and such scatter doesn't cancel. The statistical error is a chosen aim, which longer walks would lower."], "values": {"cohesive_energy_by_diffusion_Monte_Carlo_in_eV_per_atom": 4.34, "correction_by_diffusion_Monte_Carlo_to_the_cohesive_energy_in_eV_per_atom": -0.06}, "structure": {"cell": {"a": 5.537, "b": 9.543, "c": 5.524}, "sites": [["Si", "4a", 0, 0, 0.25], ["S", "8j", 0.211, 0.1184, 0]], "relaxed_in": "r²SCAN+rVV10", "starting_structure": "a measured one from the Crystallography Open Database"}, "notes_on_the_results": {"notes": ["Cohesive energy by diffusion Monte Carlo: 4.34 ± 0.08 eV per atom, from free atoms with the same pseudopotentials, without zero-point motion.", "r²SCAN+rVV10 itself gives 4.40 eV per atom, so the correction by diffusion Monte Carlo is −0.06 ± 0.08.", "The walks were in supercells of 12 and 48 atoms at a time step of 0.025 Ha⁻¹, and in the smaller at 0.05 too. Their cohesive energies were first corrected in LDA, by −0.002 and +0.007 eV per atom for their k-points, and by −0.444 and −0.111 for their size, after Kwee, Zhang and Krakauer (2008). The extrapolation to an endless crystal then changes the larger's by +0.030, and that to no time step by +0.009. The walks' statistics alone give an error of 0.022."], "on_the_method": {"uncertainty_of_the_calculation": {"cohesive energy": "0.08 eV per atom"}}}, "run_times": {"this_calculation": ["Quantum ESPRESSO, LDA ground states without and with the KZK finite-size correction (6 atoms, 4×4×4 k-mesh, 110 Ry cutoff): 57 s on 16 vCPUs (AMD EPYC)."]}}